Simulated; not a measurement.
{"material": "amorphous SiO₂/largely crystalline HfO₂ with an oxide layer of 75% La and 25% Mg", "family": "dipole layers between amorphous silica and largely crystalline hafnia", "design": {"dopant": "La", "codopant": "Mg", "share": 25}, "added_cations_1e14_per_cm2": {"La": 5.44, "Mg": 1.81}, "method": "Learned potentials made this structure. NEP89 quenched the two films, and PET-MAD relaxed them, and then, with every mass set to 25 u, melted the middle of the stack at 5000 K, held it at 3200 K for 4.5 ps, cooled it to 1400 K in 9 ps and then to 100 K, and relaxed it. r²SCAN at 500 eV (PAW, Γ point, dipole correction) then relaxed it for up to 12 steps, towards 0.12 eV/Å. Atoms tagged 0 stayed where the potentials put them, and those tagged 2 moved as one body. The undoped stacks' and crystalline oxides' values were calculated beforehand in the DFT code, with the same PAW files. A threshold shift is the vacuum step of a blank, which is the same stack with a layer of HfO₂, less this stack's.", "check_against_measurements": "This method missed its check: for six elements, differences between mean shifts were 0.32 V off, where 0.25 was allowed and predicting no change gives 0.44. That supports a large change's direction, and not its size. The other quantities are unchecked.", "limits": "There is no silicon channel, gate metal or fixed charge, and the layer was put at the interface by hand. The potentials have no explicit long-range electrostatics. PET-MAD's energies favour large dipoles more than r²SCAN's do, so it probably exaggerates differences between layers. The slab's free faces can set its gap. The melt's height is fixed by an assumed volume for each oxide, which the added thickness mostly repeats.", "note": "This is one small glass. Its step scatters from glass to glass by 0.6 to 1.2 V, depending on the layer, so only the mean of many is a prediction. A state's shares are as the DFT code divides it among the atoms, and another division would give other shares.", "zero_of_the_shifts": "The blank only adds HfO₂ to HfO₂, which should shift nothing, yet its vacuum step lies 0.26 ± 0.05 V from that of the stack with no layer, for an unknown cause. So the zero of these shifts is unsure by about that much, and those from the blank were mostly more negative than the measured ones.", "threshold_shift_of_all_cells_V": {"mean": -0.544, "standard_error": 0.069, "cells": 126, "mean_from_the_stack_with_no_layer": -0.279}, "r2SCAN": {"vacuum_step_hafnia_less_silica_eV": 0.12, "slab_gap_eV": 3.715, "highest_filled_state_shares": {"Si": 0.0, "O": 0.94, "Hf": 0.03, "La": 0.02, "Mg": 0.0}, "lowest_empty_state_shares": {"Si": 0.2, "O": 0.61, "Hf": 0.03, "La": 0.09, "Mg": 0.08}, "threshold_shift_V": -1.736, "largest_force_left_eV_per_angstrom": 0.089, "dopants": {"La": {"effective_coordination_number": 5.62, "oxygen_bond_angstrom": 2.443, "share_of_its_oxygens_on_Si": 0.24, "share_of_its_oxygens_on_Hf": 0.8}, "Mg": {"effective_coordination_number": 4.16, "oxygen_bond_angstrom": 2.033, "share_of_its_oxygens_on_Si": 0.71, "share_of_its_oxygens_on_Hf": 0.43}}, "Si_O_Si_bridges": 44, "oxygens_on_one_Si": 8, "O_O_bonds": 0}, "structure_from_the_learned_potentials": {"cell_angstrom": [10.5, 10.5, 29.0], "elements": "Si O Si O O O O O O Si O O O O Si Si O Si O Si O O O O Si O Si Si O O Si O O Si Si Si O O O Si O Si O O O Si Si Si Si O O O O O O O O O O O Si Si O O Si O O Si O O O O Hf O O O O O O O O O O O Hf Hf Hf O Hf O O O O O Hf Hf O O Hf O Hf O O O Hf O O O O Hf Hf O O Hf O O O O Hf Hf O O Hf Hf O O Hf O O Hf O O O Hf Hf O O O Hf O Hf O Hf O La Mg O O La O O O O O La La O O Mg La O La O", "tags": "1110101011001010111000011000011000001001101011011110011011100010000111001111212221121112122211122121222212112221222121112112111221111221122122221111111111111111111", "positions_angstrom": [[5.088, 1.415, 13.385], [0.307, 0.611, 10.437], [3.989, 9.964, 11.454], [9.895, 1.526, 6.172], [3.301, 5.171, 12.291], [2.95, 8.216, 5.45], [5.159, 0.452, 12.072], [3.954, 6.67, 8.875], [8.951, 1.75, 11.863], [10.012, 0.541, 11.843], [7.539, 0.433, 5.403], [5.524, 9.154, 5.375], [5.6, 5.774, 11.653], [8.316, 4.594, 7.815], [8.772, 8.708, 10.742], [4.426, 3.384, 8.698], [0.963, 1.02, 15.553], [7.282, 4.26, 8.991], [2.821, 0.469, 10.944], [0.412, 2.685, 6.715], [1.203, 8.597, 7.361], [1.874, 0.763, 8.339], [1.94, 2.366, 6.299], [7.592, 5.498, 9.962], [6.726, 6.594, 10.685], [10.326, 4.081, 6.15], [7.068, 9.426, 5.845], [8.041, 10.284, 8.445], [0.317, 2.795, 8.344], [6.137, 7.506, 9.476], [0.33, 10.366, 14.581], [9.375, 7.399, 7.395], [2.1, 6.208, 6.944], [9.219, 7.242, 5.778], [4.06, 9.236, 6.104], [2.875, 1.327, 7.149], [0.5, 0.666, 13.119], [3.12, 4.274, 8.369], [8.546, 5.795, 5.453], [8.704, 3.259, 11.284], [6.289, 1.694, 14.408], [1.636, 7.568, 6.171], [7.79, 7.585, 11.43], [5.764, 4.244, 8.344], [7.616, 3.055, 10.047], [4.478, 4.288, 11.707], [8.265, 1.59, 6.28], [4.723, 8.104, 8.989], [0.777, 3.804, 9.583], [4.544, 3.414, 10.347], [7.82, 9.822, 9.965], [0.289, 7.352, 5.245], [3.415, 0.221, 6.106], [10.046, 3.902, 10.618], [4.406, 9.171, 10.128], [9.588, 9.929, 8.109], [8.276, 4.177, 12.541], [4.735, 3.043, 12.845], [9.377, 9.554, 11.976], [7.849, 1.303, 7.859], [10.303, 8.498, 8.159], [2.657, 5.803, 8.419], [1.298, 5.373, 9.331], [7.112, 9.356, 7.477], [8.732, 4.411, 6.272], [4.313, 8.902, 7.656], [8.168, 8.371, 5.244], [1.746, 1.147, 9.944], [1.241, 9.028, 14.672], [9.986, 8.137, 9.77], [4.19, 2.051, 7.795], [7.878, 3.098, 5.779], [4.423, 0.73, 16.558], [8.953, 3.475, 18.549], [0.908, 5.928, 19.897], [3.606, 8.816, 12.52], [0.86, 4.325, 23.755], [3.928, 2.636, 16.165], [4.362, 4.325, 23.755], [0.862, 9.574, 23.756], [9.614, 1.916, 21.746], [4.349, 0.907, 20.159], [4.013, 7.447, 14.845], [7.862, 9.573, 23.755], [9.672, 1.758, 19.57], [3.641, 4.409, 17.255], [6.215, 7.557, 19.688], [4.363, 9.574, 23.756], [2.842, 7.191, 19.524], [6.113, 9.891, 21.936], [6.11, 1.918, 21.746], [9.613, 9.89, 21.935], [1.186, 8.393, 19.36], [7.947, 8.515, 19.694], [9.045, 4.906, 14.301], [2.611, 8.423, 23.326], [4.359, 7.134, 23.693], [0.515, 4.403, 14.198], [9.613, 3.174, 23.328], [0.792, 3.07, 19.631], [4.362, 5.759, 22.225], [7.864, 4.324, 23.756], [7.864, 7.132, 23.696], [4.364, 1.884, 23.703], [9.705, 7.606, 19.351], [2.612, 4.643, 21.937], [7.29, 6.014, 14.688], [3.876, 0.759, 14.307], [9.613, 4.638, 21.933], [6.112, 3.173, 23.329], [9.613, 8.423, 23.327], [7.867, 0.906, 20.096], [0.862, 7.132, 23.7], [4.364, 0.512, 22.23], [2.606, 7.169, 21.742], [4.456, 6.151, 20.153], [0.863, 1.883, 23.702], [3.336, 9.462, 16.442], [7.36, 4.876, 18.353], [4.71, 7.978, 16.754], [2.614, 1.921, 21.748], [9.844, 6.614, 15.038], [0.23, 4.607, 18.523], [2.612, 3.175, 23.33], [4.435, 8.423, 18.881], [9.654, 0.886, 17.818], [2.582, 1.932, 19.656], [6.114, 4.641, 21.938], [6.113, 7.167, 21.744], [6.11, 1.706, 19.595], [6.415, 3.563, 19.42], [0.871, 0.626, 20.029], [9.267, 5.996, 18.082], [7.864, 0.509, 22.228], [0.862, 5.76, 22.226], [6.069, 1.27, 17.604], [6.448, 6.973, 17.724], [7.862, 1.882, 23.698], [0.864, 0.511, 22.229], [2.937, 0.975, 17.938], [7.864, 5.758, 22.226], [9.616, 7.166, 21.744], [6.112, 8.424, 23.326], [2.613, 9.895, 21.939], [2.111, 2.87, 14.501], [3.181, 9.292, 14.413], [1.867, 2.755, 10.262], [7.542, 5.926, 20.042], [1.085, 10.003, 17.61], [3.36, 4.824, 15.171], [8.252, 3.606, 15.577], [5.671, 4.615, 17.091], [9.279, 10.089, 14.996], [3.128, 6.504, 17.562], [8.117, 1.337, 16.154], [8.214, 7.92, 15.961], [1.432, 4.446, 16.988], [5.962, 9.418, 16.201], [4.108, 6.908, 12.918], [5.897, 4.242, 14.866], [9.774, 8.485, 17.564], [1.594, 6.362, 15.338], [3.418, 3.567, 19.002]]}, "structure_after_r2SCAN": {"cell_angstrom": [10.5, 10.5, 29.0], "elements": "Si O Si O O O O O O Si O O O O Si Si O Si O Si O O O O Si O Si Si O O Si O O Si Si Si O O O Si O Si O O O Si Si Si Si O O O O O O O O O O O Si Si O O Si O O Si O O O O Hf O O O O O O O O O O O Hf Hf Hf O Hf O O O O O Hf Hf O O Hf O Hf O O O Hf O O O O Hf Hf O O Hf O O O O Hf Hf O O Hf Hf O O Hf O O Hf O O O Hf Hf O O O Hf O Hf O Hf O La Mg O O La O O O O O La La O O Mg La O La O", "tags": "1110101011001010111000011000011000001001101011011110011011100010000111001111212221121112122211122121222212112221222121112112111221111221122122221111111111111111111", "positions_angstrom": [[5.138, 1.614, 13.275], [0.259, 0.663, 10.353], [4.017, 10.063, 11.413], [9.895, 1.526, 6.172], [3.272, 5.328, 12.077], [2.95, 8.216, 5.45], [5.17, 0.607, 11.981], [3.954, 6.67, 8.875], [8.935, 1.791, 11.852], [10.018, 0.602, 11.789], [7.539, 0.433, 5.403], [5.524, 9.154, 5.375], [5.665, 5.757, 11.641], [8.316, 4.594, 7.815], [8.795, 8.734, 10.744], [4.426, 3.384, 8.698], [1.038, 1.362, 15.374], [7.277, 4.284, 8.994], [2.808, 0.507, 10.898], [0.412, 2.685, 6.715], [1.203, 8.597, 7.361], [1.874, 0.763, 8.339], [1.94, 2.366, 6.299], [7.62, 5.553, 9.91], [6.758, 6.613, 10.688], [10.326, 4.081, 6.15], [7.068, 9.426, 5.845], [8.041, 10.284, 8.445], [0.317, 2.795, 8.344], [6.127, 7.521, 9.497], [0.426, 10.652, 14.481], [9.375, 7.399, 7.395], [2.1, 6.208, 6.944], [9.219, 7.242, 5.778], [4.06, 9.236, 6.104], [2.875, 1.327, 7.149], [0.61, 0.78, 12.955], [3.12, 4.274, 8.369], [8.546, 5.795, 5.453], [8.694, 3.306, 11.291], [6.387, 1.915, 14.228], [1.636, 7.568, 6.171], [7.825, 7.602, 11.423], [5.764, 4.244, 8.344], [7.592, 3.098, 10.064], [4.476, 4.415, 11.621], [8.265, 1.59, 6.28], [4.716, 8.119, 9.006], [0.765, 3.826, 9.576], [4.541, 3.436, 10.328], [7.823, 9.828, 9.962], [0.289, 7.352, 5.245], [3.415, 0.221, 6.106], [10.034, 3.928, 10.6], [4.444, 9.243, 10.098], [9.588, 9.929, 8.109], [8.292, 4.264, 12.518], [4.708, 3.219, 12.792], [9.407, 9.604, 11.952], [7.849, 1.303, 7.859], [10.303, 8.498, 8.159], [2.657, 5.803, 8.419], [1.29, 5.39, 9.31], [7.112, 9.356, 7.477], [8.732, 4.411, 6.272], [4.313, 8.902, 7.656], [8.168, 8.371, 5.244], [1.722, 1.181, 9.927], [1.32, 9.31, 14.672], [10.003, 8.148, 9.768], [4.19, 2.051, 7.795], [7.878, 3.098, 5.779], [4.543, 1.073, 16.425], [9.127, 3.911, 18.447], [1.07, 6.296, 19.743], [3.63, 8.938, 12.488], [1.021, 4.75, 23.577], [4.096, 3.012, 15.965], [4.523, 4.751, 23.577], [1.022, 10.0, 23.578], [9.774, 2.341, 21.568], [4.511, 1.314, 19.978], [4.083, 7.775, 14.808], [8.022, 9.998, 23.577], [9.829, 2.189, 19.409], [3.814, 4.777, 17.071], [6.361, 7.965, 19.531], [4.524, 9.999, 23.577], [2.976, 7.576, 19.382], [6.273, 10.316, 21.758], [6.271, 2.343, 21.568], [9.774, 10.316, 21.757], [1.28, 8.741, 19.176], [8.058, 8.953, 19.571], [9.142, 5.209, 14.178], [2.772, 8.849, 23.148], [4.519, 7.559, 23.515], [0.606, 4.733, 14.056], [9.774, 3.599, 23.15], [0.98, 3.476, 19.453], [4.523, 6.184, 22.047], [8.025, 4.75, 23.578], [8.025, 7.557, 23.518], [4.524, 2.309, 23.524], [9.78, 7.984, 19.188], [2.772, 5.068, 21.759], [7.388, 6.294, 14.46], [3.941, 1.002, 14.223], [9.774, 5.063, 21.755], [6.273, 3.599, 23.151], [9.774, 8.848, 23.148], [8.015, 1.354, 19.916], [1.023, 7.557, 23.521], [4.524, 0.937, 22.052], [2.767, 7.595, 21.564], [4.61, 6.554, 19.982], [1.024, 2.308, 23.523], [3.441, 9.808, 16.371], [7.529, 5.287, 18.154], [4.824, 8.337, 16.65], [2.775, 2.346, 21.569], [9.925, 6.94, 14.87], [0.396, 5.002, 18.364], [2.773, 3.601, 23.152], [4.565, 8.813, 18.746], [9.792, 1.33, 17.653], [2.748, 2.336, 19.48], [6.274, 5.066, 21.759], [6.274, 7.592, 21.566], [6.26, 2.15, 19.43], [6.575, 4.006, 19.226], [1.027, 1.033, 19.844], [9.447, 6.398, 17.85], [8.024, 0.934, 22.05], [1.022, 6.186, 22.048], [6.196, 1.654, 17.448], [6.606, 7.371, 17.559], [8.023, 2.307, 23.52], [1.024, 0.936, 22.051], [3.045, 1.396, 17.752], [8.025, 6.183, 22.048], [9.776, 7.592, 21.566], [6.273, 8.849, 23.147], [2.774, 10.32, 21.76], [2.232, 3.236, 14.374], [3.261, 9.571, 14.363], [1.857, 2.786, 10.25], [7.764, 6.367, 19.842], [1.189, 10.392, 17.497], [3.515, 5.222, 14.927], [8.372, 3.95, 15.506], [5.811, 5.034, 16.886], [9.357, 10.402, 14.84], [3.254, 6.853, 17.427], [8.217, 1.634, 16.03], [8.307, 8.262, 15.798], [1.6, 4.781, 16.82], [6.062, 9.786, 16.058], [4.046, 6.994, 12.987], [6.037, 4.483, 14.686], [9.8, 8.926, 17.431], [1.648, 6.723, 15.301], [3.65, 3.938, 18.814]]}, "run_times": ["melt and quench of 2 cells with the learned potential PET-MAD, 64 runs (163 atoms): 2,056 to 5,463 s each on 4 vCPUs (AMD EPYC, Intel Xeon).", "r²SCAN relaxation, 126 runs (163 atoms): 130 to 1,142 s each on 16 vCPUs (AMD EPYC, Intel Xeon).", "HSE06 single point, 4 runs (163 atoms): 418 to 1,018 s each on 16 vCPUs (AMD EPYC, Intel Xeon)."]}